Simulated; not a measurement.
{"formula": "TiVWAl", "space_group": "F-43m", "property": "Bader charges", "method": {"name": "r²SCAN, with Bader's analysis of the density", "program": "our DFT code", "known_error": "In our tests on over 100 crystals, our DFT code's and VASP's mean charges of an element differed by 0.01 e in the median, and by about 0.3 e at most, in perchlorates, where our DFT code's match a calculation with all the electrons."}, "notes": ["A Bader charge is not an oxidation state: in a salt it's usually smaller, and in an alloy it also counts how the atoms share the space.", "Our own script averages the atoms' charges, and gives any maximum of the density on a bond between two like atoms of a non-metal or metalloid to those atoms.", "Electrons between the atoms, as in an electride, count as an atom's unless the density has a maximum there.", "The values leave out spin–orbit coupling.", "The remaining notes are on the crystal's structure and ground state.", "r²SCAN can give a metal moments that are too large, or that the real one lacks, and can choose the wrong order."], "structure": {"cell": {"a": 6.235}, "sites": [["Ti", "4a", 0, 0, 0], ["V", "4b", 0.5, 0.5, 0.5], ["W", "4c", 0.25, 0.25, 0.25], ["Al", "4d", 0.75, 0.75, 0.75]], "relaxed_in": "r²SCAN", "starting_structure": "a calculated one from the Alexandria database"}, "values": {"mean_charges_e": {"Ti": 1.12, "V": 0.53, "W": -1.7, "Al": 0.05}, "mean_basin_volumes_Å3": {"Ti": 10.4, "V": 12.2, "W": 24.1, "Al": 13.9}}, "ground_state": {"method": "r²SCAN", "program": "our DFT code", "energy_above_hull_meV_per_atom": 40, "magnetic_order": "ferrimagnetic"}, "run_times": {"this_property": ["Our DFT code, r²SCAN single point with Bader charges (4 atoms, 15×15×15 k-mesh, spin-polarised): 56 s on 4 vCPUs (Intel Xeon)."]}}